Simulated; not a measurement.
{"series": "Be on Hf's site in different crystals", "what_changes": "the host, in order of its band gap", "about": "These values are gathered from the members' own records, and the series may have further members that aren't given here. A pair of members is compared in the methods that have both. The methods disagree on it if two put it in opposite orders, each by more than any stated margin, and it's otherwise too close to tell if one is within that margin. Signs are counted likewise. A percentage is null where the mean size is within the margin. Agreement between methods doesn't show that they're right.", "quantities": [{"quantity": "the donor level, at which it stops being positive, in eV below the conduction-band bottom", "methods_and_checks": ["Each member is one guest atom in a supercell at one k-point, corrected for the cell's size, and usually by a larger cell in r²SCAN, which in narrow gaps has four. With VASP its structures were searched for in PBEsol and relaxed in r²SCAN, with rVV10 where that is named. The hybrids HSE06 and DD-RSH-CAM, in our DFT code, start mainly from those and from each other's, and r²SCAN's levels are set against HSE06's band edges, so the three aren't independent. Spin–orbit coupling is left out. Where an element has several sites, members may be on different ones. A value that isn't settled is left out, and the members' own records have further doubts. On 104 measured levels r²SCAN was 14% of the gap off on average, which passed our mark. It missed on 3d metals on a site and in Ge. On 105 measured levels HSE06 was 13% of the gap off on average, which passed our mark. It missed on 3d metals on a site, on interstitials and in Ge. On 98 measured levels DD-RSH-CAM was 16% of the gap off on average, which passed our mark. It missed on 3d metals on a site, on interstitials, in Ge, on single acceptors, on interstitial hydrogen and on 3d metals. The tests of the method as it's run here weren't blind: the calculation, and our rules for which values count, were refined after results on those cases had been seen, though nothing was fitted to them. In earlier blind tests against measurement, all three passed our mark on hydrogen and missed it on single donors, and r²SCAN passed it on 3d metals and missed it on single acceptors. A level in the gap is never negative, so the tally of signs says nothing here."], "members": [{"member": "HfS2 (P-3m1)", "note": "None is counted, though there may be one, in each method."}, {"member": "HfZrO4 (P2_1)", "r²SCAN": 4.65, "HSE06": 4.56, "DD-RSH-CAM": 4.75}, {"member": "HfO2 (Pca2_1)", "r²SCAN": 5.1, "HSE06": 5.01, "DD-RSH-CAM": 5.22}, {"member": "HfSiO4 (I4_1/amd)", "note": "It is (+2/0) in HSE06 and DD-RSH-CAM. It isn't settled in r²SCAN.", "HSE06": 6.13, "DD-RSH-CAM": 6.73}], "agreement": {"margin": 0.05, "all methods": {"on_each_member's_sign": {"agree": 3, "disagree": 0}, "on_each_pair's_order": {"agree": 3, "disagree": 0}}, "DD-RSH-CAM against HSE06": {"on_each_member's_sign": {"agree": 3, "disagree": 0}, "on_each_pair's_order": {"agree": 3, "disagree": 0}, "mean_difference": 0.333, "mean_absolute_difference_as_percent_of_the_mean_size": 6.4, "mean_absolute_difference_in_changes_between_members_as_percent_of_their_mean_size": 26.1}, "r²SCAN against HSE06": {"on_each_member's_sign": {"agree": 2, "disagree": 0}, "on_each_pair's_order": {"agree": 1, "disagree": 0}, "mean_difference": 0.09, "mean_absolute_difference_as_percent_of_the_mean_size": 1.9, "mean_absolute_difference_in_changes_between_members_as_percent_of_their_mean_size": 0.0}}}, {"quantity": "the acceptor level, at which it turns negative, in eV above the valence-band top", "methods_and_checks": ["Each member is one guest atom in a supercell at one k-point, corrected for the cell's size, and usually by a larger cell in r²SCAN, which in narrow gaps has four. With VASP its structures were searched for in PBEsol and relaxed in r²SCAN, with rVV10 where that is named. The hybrids HSE06 and DD-RSH-CAM, in our DFT code, start mainly from those and from each other's, and r²SCAN's levels are set against HSE06's band edges, so the three aren't independent. Spin–orbit coupling is left out. Where an element has several sites, members may be on different ones. A value that isn't settled is left out, and the members' own records have further doubts. On 104 measured levels r²SCAN was 14% of the gap off on average, which passed our mark. It missed on 3d metals on a site and in Ge. On 105 measured levels HSE06 was 13% of the gap off on average, which passed our mark. It missed on 3d metals on a site, on interstitials and in Ge. On 98 measured levels DD-RSH-CAM was 16% of the gap off on average, which passed our mark. It missed on 3d metals on a site, on interstitials, in Ge, on single acceptors, on interstitial hydrogen and on 3d metals. The tests of the method as it's run here weren't blind: the calculation, and our rules for which values count, were refined after results on those cases had been seen, though nothing was fitted to them. In earlier blind tests against measurement, all three passed our mark on hydrogen and missed it on single donors, and r²SCAN passed it on 3d metals and missed it on single acceptors. A level in the gap is never negative, so the tally of signs says nothing here."], "members": [{"member": "HfS2 (P-3m1)", "note": "It is (0/−2) in each method.", "r²SCAN+rVV10": 0.66, "HSE06": 0.85, "DD-RSH-CAM": 0.98}, {"member": "HfZrO4 (P2_1)", "note": "It is (0/−2) in each method.", "r²SCAN": 1.48, "HSE06": 1.6, "DD-RSH-CAM": 2.25}, {"member": "HfO2 (Pca2_1)", "note": "It is (0/−2) in each method.", "r²SCAN": 1.42, "HSE06": 1.6, "DD-RSH-CAM": 2.27}, {"member": "HfSiO4 (I4_1/amd)", "note": "It is (0/−2) in HSE06. It isn't settled in r²SCAN.", "HSE06": 1.56, "DD-RSH-CAM": 2.52}], "agreement": {"margin": 0.05, "all methods": {"on_each_member's_sign": {"agree": 4, "disagree": 0}, "on_each_pair's_order": {"agree": 3, "disagree": 0, "too_close_to_tell": 3}}, "DD-RSH-CAM against HSE06": {"on_each_member's_sign": {"agree": 4, "disagree": 0}, "on_each_pair's_order": {"agree": 3, "disagree": 0, "too_close_to_tell": 3}, "mean_difference": 0.602, "mean_absolute_difference_as_percent_of_the_mean_size": 43.0, "mean_absolute_difference_in_changes_between_members_as_percent_of_their_mean_size": 109.6}, "r²SCAN against HSE06": {"on_each_member's_sign": {"agree": 2, "disagree": 0}, "on_each_pair's_order": {"agree": 0, "disagree": 0, "too_close_to_tell": 1}, "mean_difference": -0.15, "mean_absolute_difference_as_percent_of_the_mean_size": 9.4, "mean_absolute_difference_in_changes_between_members_as_percent_of_their_mean_size": null}}}, {"quantity": "formation energy from the elements at 0 K, with the Fermi level in mid-gap, in eV", "methods_and_checks": ["The guest comes from its element at 0 K, and any atom that it replaces returns to its own, so no compound limits their chemical potentials. The Fermi level is in the middle of HSE06's gap, and each method has its own lowest charge there. The elements have r²SCAN's structures and magnetic orders in each method, but for weak moments and moves worth under 0.05 eV, and any change that r²SCAN found in a larger supercell is added in each. Unless it's noted otherwise, the r²SCAN and rev-vdW-DF2 values are VASP's, shifted by our DFT code's difference from it on single points in r²SCAN. The HSE06 value comes from the same code and supercells as its levels, with no dispersion forces. The rev-vdW-DF2 value comes from single points in VASP on r²SCAN's structures and spins, at each charge within 0.5 eV of the lowest in r²SCAN. HSE06's and rev-vdW-DF2's formation energies haven't been checked against measurements."], "members": [{"member": "HfS2 (P-3m1)", "note": "HSE06's value rests on elemental Hf, and a hybrid is poorly suited to a metal with partly filled d bands.", "r²SCAN+rVV10": 4.91, "HSE06": 5.12, "rev-vdW-DF2": 4.38}, {"member": "HfZrO4 (Cmmm)", "note": "HSE06's value rests on elemental Hf, and a hybrid is poorly suited to a metal with partly filled d bands.", "r²SCAN": 6.01, "HSE06": 5.99, "rev-vdW-DF2": 5.41}, {"member": "HfZrO4 (P-1)", "note": "HSE06's value rests on elemental Hf, and a hybrid is poorly suited to a metal with partly filled d bands. It was also given starting structures that our other runs suggested, which other members may have lacked.", "r²SCAN": 5.92, "HSE06": 5.84, "rev-vdW-DF2": 5.44}, {"member": "HfZrO4 (P2_1)", "note": "HSE06's value rests on elemental Hf, and a hybrid is poorly suited to a metal with partly filled d bands.", "r²SCAN": 5.67, "HSE06": 5.6, "rev-vdW-DF2": 5.17}, {"member": "HfO2 (P2_1/c)", "note": "HSE06's value rests on elemental Hf, and a hybrid is poorly suited to a metal with partly filled d bands. It was also given starting structures that our other runs suggested, which other members may have lacked.", "r²SCAN": 5.61, "HSE06": 5.57, "rev-vdW-DF2": 5.2}, {"member": "HfO2 (Pca2_1)", "note": "HSE06's value rests on elemental Hf, and a hybrid is poorly suited to a metal with partly filled d bands.", "r²SCAN": 5.32, "HSE06": 5.33, "rev-vdW-DF2": 4.91}, {"member": "HfSiO4 (I4_1/amd)", "note": "HSE06's value rests on elemental Hf, and a hybrid is poorly suited to a metal with partly filled d bands.", "r²SCAN": 6.68, "HSE06": 6.67, "rev-vdW-DF2": 6.28}], "agreement": {"margin": 0.1, "all methods": {"on_each_member's_sign": {"agree": 7, "disagree": 0}, "on_each_pair's_order": {"agree": 19, "disagree": 0, "too_close_to_tell": 2}}, "rev-vdW-DF2 against HSE06": {"on_each_member's_sign": {"agree": 7, "disagree": 0}, "on_each_pair's_order": {"agree": 19, "disagree": 0, "too_close_to_tell": 2}, "mean_difference": -0.476, "mean_absolute_difference_as_percent_of_the_mean_size": 8.3, "mean_absolute_difference_in_changes_between_members_as_percent_of_their_mean_size": 24.4}, "r²SCAN against HSE06": {"on_each_member's_sign": {"agree": 6, "disagree": 0}, "on_each_pair's_order": {"agree": 13, "disagree": 0, "too_close_to_tell": 2}, "mean_difference": 0.035, "mean_absolute_difference_as_percent_of_the_mean_size": 0.7, "mean_absolute_difference_in_changes_between_members_as_percent_of_their_mean_size": 7.9}}}]}